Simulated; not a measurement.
{"formula": "C5H9N3", "space_group": "P2_12_12_1", "property": "refractive index and optical absorption", "method": {"name": "r²SCAN+rVV10 by independent particles, moved to HSE06's gap, without excitons, local fields, phonons or spin–orbit coupling", "program": "dft", "known_error": "In our tests on three crystals of molecules or rare-gas atoms the refractive index was 6 to 9% too high, partly because their relaxed cells are denser than the measured ones."}, "notes": ["Local fields, which are strong in a molecule or a molecular ion, would lower the index most along its bonds, and can halve the birefringence.", "The onsets rest on HSE06's gap, which is too narrow in such crystals, and leave out excitons, which lower a real edge and so take back much of that error, or reverse it. In our two tests, that gap lay 0.3 and 0.4 eV above the measured edge of absorption.", "The remaining notes are on the crystal's structure and ground state.", "In a crystal of molecules, the gap in r²SCAN+rVV10 was typically 35 to 45% narrower than by G₀W₀ in our tests."], "caution": "The crystal's structure or ground state is in some doubt; see the notes after the results.", "values": {"refractive_index_at_long_wavelengths": 1.71, "electronic_permittivity": 2.91, "refractive_index_at_589_nm": 1.74, "refractive_index_at_589_nm_by_polarisation": {"along a": 1.73, "along b": 1.68, "along c": 1.8}, "birefringence_at_long_wavelengths": 0.113, "birefringence_at_589_nm": 0.12, "abbe_number": 34, "onset_of_direct_absorption_at_1_per_μm_eV": 5.23, "onset_above_band_gap_eV": 0.12, "onset_of_direct_absorption_at_10_per_μm_eV": 5.27, "direct_absorption_at_589_nm_per_μm": 0, "efficiency_of_an_ideal_solar_cell_0.5_μm_thick_by_direct_absorption_percent": 0.0}, "structure": {"cell": {"a": 5.705, "b": 8.382, "c": 11.3}, "sites": [["C", "4a", 0.0005, 0.4349, 0.0734], ["C", "4a", 0.1298, 0.9761, 0.6366], ["C", "4a", 0.1787, 0.812, 0.4013], ["C", "4a", 0.1946, 0.4114, 0.5801], ["C", "4a", 0.2188, 0.6006, 0.9666], ["H", "4a", 0.0915, 0.0646, 0.7041], ["H", "4a", 0.0405, 0.3546, 0.6163], ["H", "4a", 0.0656, 0.249, 0.3844], ["H", "4a", 0.1507, 0.7621, 0.3133], ["H", "4a", 0.1014, 0.8573, 0.6737], ["H", "4a", 0.1431, 0.1396, 0.9061], ["H", "4a", 0.1671, 0.7147, 0.4655], ["H", "4a", 0.1869, 0.0127, 0.1102], ["H", "4a", 0.2002, 0.3772, 0.2919], ["N", "4a", 0.0213, 0.505, 0.9643], ["N", "4a", 0.1673, 0.4846, 0.145], ["N", "4a", 0.2147, 0.3115, 0.369]], "relaxed_in": "r²SCAN+rVV10", "starting_structure": "a measured one from the Crystallography Open Database"}, "ground_state": {"method": "r²SCAN+rVV10", "program": "dft", "energy_above_hull_meV_per_atom": 137, "magnetic_order": "none"}, "notes_on_the_results": {"notes": ["Every transition is moved up by 0.91 eV, which makes the least direct gap 5.21 eV, as in HSE06. The band gap in HSE06 is 5.11 eV, and without phonons nothing is absorbed between the two.", "The transition across r²SCAN+rVV10's least direct gap, at Γ, is forbidden or nearly so: its Kane energy 2|p|²/m is under 0.01 eV. The first transition at that point whose mean Kane energy is 1 eV or more lies 0.48 eV higher. But absorption is strong just above that gap, so the transition across the least direct gap doesn't describe the edge.", "The polarisations' onsets lie close together: their spread, from where one reaches 1 per μm to where all do, is 0.03 eV.", "Up to 12 eV, the mean ε₂, smoothed by 0.1 eV, has peaks of 3.4 at 5.5 eV, 3.0 at 6.4 eV, 2.5 at 7.5 eV and 2.2 at 8.1 eV.", "The remaining notes are on the crystal's structure and ground state.", "Its volume ends 6% smaller than in the measured structure from which it began. The calculation leaves out thermal and zero-point expansion.", "Learned potentials relaxed some other structures of this formula and put them higher, and DFT didn't calculate them, so one may still be lower."]}, "run_times": {"this_property": ["HSE06 single point with band energies (68 atoms, 18 k-points, bands at 8 k-points): 64 s on 16 vCPUs (Intel Xeon).", "r²SCAN+rVV10 single point with independent-particle optics (68 atoms, 36 k-points, 18-point k-mesh for the optics, 233 bands, k·p interpolation between the k-points): 61 s on 16 vCPUs (Intel Xeon).", "r²SCAN+rVV10 single point with independent-particle optics (68 atoms, 36 k-points, 1 k-point for the optics, 96 empty bands): 48 s on 16 vCPUs (Intel Xeon).", "Together these used 46 vCPU-minutes."]}}